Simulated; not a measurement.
{"title": "Diffusion of Hf through AuAl₂, by Al vacancies", "series": ["Guests in AuAl₂, on the Al site", "Hf in intermetallic compounds, on a host atom's site"], "method": "Plane-wave PAW DFT in our DFT code, in a neutral periodic cell of the ideal crystal, of fixed size, at 0 K, with no zero-point energy or spin–orbit coupling. The learned potential PET-MAD-S 1.6 proposed starting structures, and gives none of the values. r²SCAN relaxed them with quicker settings: a 2×2×2 k-mesh, a smearing of 0.2 eV, coarser grids, larger cores for a host's late metals, and plane waves that fade out around 390 eV. r²SCAN's energies are single points at those structures, on a 6×6×6 mesh (interpolated from a coarser one) with that cutoff at 450 eV and a search for lower electronic and magnetic states, and are extrapolated from a smearing of 0.1 eV to none. PBEsol, RPBE and optB86b-vdW gave single points on the coarse mesh, with spin only where r²SCAN has moments and with those structures stretched to each one's own lattice, and take r²SCAN's correction for the mesh.", "search": "The potential found 13 forms and tried 85 paths between them. r²SCAN then made 14 relaxations, screened the saddles that could matter by single points, and made 5 climbing-image elastic bands, from bent starts. No saddle's vibrations were calculated. The search allows one vacancy, within 5.5 Å of the guest, and at most one host atom on a wrong site, so it leaves out clusters of vacancies. This is diffusion through the perfect lattice, while in a real film grain boundaries are often much faster.", "definitions": "The migration barrier is the highest saddle of the lowest path found on which the guest can travel without end, over the defect's lowest form. The pair has to travel as a whole, so the vacancy must also get round the guest, or leave it and come back. A binding energy is positive where the two attract. The activation energies are the highest saddle over the lone guest on its site, with and without the cost of making the vacancy, and hold at low temperature while few guests are paired. But where a vacancy costs less than the binding energy, most guests on these sites are paired in equilibrium, so the one with equilibrium vacancies counts from the pair, and equals the migration barrier. Clusters aren't allowed for. A guest that prefers another sort of site has to pay that difference too. A removed host atom goes to a reservoir at either of two limits. Each is where the host meets that pure element (face-centred cubic Au; face-centred cubic Al) or, if that comes first, where the other element's vacancies cost nothing. Each method has its own limits, which are named as in r²SCAN. These are outer bounds, which ignore antisites, the host's other compounds and any that the guest would form. A relaxation volume is by how much the defect would swell a free crystal, and directions are on the conventional cell's three axes.", "known_errors": "Against measurements, the main method's activation energies with equilibrium vacancies, taken at a pure element's chemical potential or midway between the two and not at these records' narrower limits, were 51% off on average (2.25 eV, and at worst 101% too high, for Mo in MoSi₂) for 10 cases in TiC, ZrC, NbC, NiAl, MoSi₂, TiSi₂, CoSi₂ and TiN, and 9 were too high. That misses our mark for the values. The other functionals erred alike. The cell's size and the search's limits explain a part. The rest, which wasn't tested, is probably that real samples are off stoichiometry, and diffuse by clusters of defects or along boundaries. So diffusion in a real film may be many decades faster. The barrier wasn't checked apart from the other terms. In tests, a final mesh 1.6 times as dense moved 9 barriers by 0.01 eV on average (0.4% of their size, and 0.03 eV at most), and 21 vacancies' formation energies by 0.03 eV on average (1.4% of their size, and 0.13 eV at most). Cells of twice the size moved 14 barriers by 0.09 eV on average (3.0% of their size, and 0.39 eV at most), and 12 vacancies' formation energies by 0.07 eV on average (2.3% of their size, and 0.29 eV at most). VASP in our DFT code's place moved 7 barriers by 0.01 eV on average (0.3% of their size, and 0.02 eV at most), and 4 vacancies' formation energies by 0.01 eV on average (0.3% of their size, and 0.02 eV at most). The search can miss a lower path or form. Of 53 routes that a test searched again, twice as hard and with other potentials, 4 ended with a saddle or a resting form over 0.1 eV lower, and 2 with one that much higher, by up to 23% of the barrier. Binding energies are less sure in proportion. The denser mesh moved 7 of them by 0.03 eV on average (9% of their size, and 0.06 eV at most), and the larger cells moved 10 by 0.04 eV (10%, and 0.14 eV at most).", "host": {"name": "AuAl₂", "structure": "fluorite", "space_group": "Fm-3m (225)", "r²SCAN lattice constants, Å": [6.012, 6.012, 6.012], "r²SCAN bulk modulus, GPa": 118, "supercell": "96 sites, at least 12.02 Å from their images", "formation energy, eV per atom": {"r²SCAN": -0.48, "PBEsol": -0.45, "RPBE": -0.42, "optB86b-vdW": -0.44}, "r²SCAN mean Bader charges, e": {"Au": -3.81, "Al": 1.9}, "r²SCAN chemical potentials, in eV from the pure elements'": {"Au-rich": {"Au": 0.0, "Al": -0.73}, "Al-rich": {"Au": -1.45, "Al": 0.0}}}, "values": {"migration barrier, eV": {"r²SCAN": 1.09, "PBEsol": 0.92, "RPBE": 0.78, "optB86b-vdW": 0.91}, "vacancy's formation energy, eV": {"against pure Al": {"r²SCAN": 1.9, "PBEsol": 1.92, "RPBE": 1.49, "optB86b-vdW": 1.74}, "Au-rich": {"r²SCAN": 1.18, "PBEsol": 1.24, "RPBE": 0.86, "optB86b-vdW": 1.08}, "Al-rich": {"r²SCAN": 1.9, "PBEsol": 1.92, "RPBE": 1.49, "optB86b-vdW": 1.74}}, "activation energy with equilibrium vacancies, eV": {"Au-rich": {"r²SCAN": 2.16, "PBEsol": 2.06, "RPBE": 1.57, "optB86b-vdW": 1.9}, "Al-rich": {"r²SCAN": 2.89, "PBEsol": 2.74, "RPBE": 2.19, "optB86b-vdW": 2.56}}, "binding energy of the lowest pair, eV": {"r²SCAN": 0.11, "PBEsol": 0.1, "RPBE": 0.08, "optB86b-vdW": 0.09}, "activation energy at a fixed concentration of vacancies, eV": {"r²SCAN": 0.98, "PBEsol": 0.82, "RPBE": 0.71, "optB86b-vdW": 0.82}, "r²SCAN binding energy of a pair 5.21 Å apart, eV": 0.11, "the path's highest hop that moves the guest": {"in which": "the guest moves 2.07 Å", "its top over the lowest pair, eV": {"r²SCAN": 0.82, "PBEsol": 0.69, "RPBE": 0.65, "optB86b-vdW": 0.67}}, "directions": "That barrier is for travel in all three dimensions.", "agreement": "r²SCAN, PBEsol, RPBE and optB86b-vdW put the migration barrier from 0.78 to 1.09 eV, a spread of 28% of r²SCAN's value."}, "rates": {"about": "Each is log₁₀ of a rate in s⁻¹, as ν exp(−E/kT) with that functional's energy. ν is 4.1 THz, the frequency in a sine-shaped well of the limiting hop's r²SCAN height, length and mass. That leaves out the entropy and the number of equivalent hops, which can add two or more decades, and an error of 0.1 eV is 0.75 decades at 400 °C.", "one pair's passages over the highest saddle": {"100 °C": {"r²SCAN": -2.1, "PBEsol": 0.1, "RPBE": 2.0, "optB86b-vdW": 0.4}, "400 °C": {"r²SCAN": 4.5, "PBEsol": 5.7, "RPBE": 6.7, "optB86b-vdW": 5.8}, "800 °C": {"r²SCAN": 7.5, "PBEsol": 8.3, "RPBE": 8.9, "optB86b-vdW": 8.4}}}, "the lowest form, in r²SCAN": {"form": "The guest is on a site of Al, 0.15 Å from its centre. Empty site: Al (5.1 Å from the guest).", "guest's nearest atoms' distances, Å": {"Au": [2.64, 2.69, 2.69, 2.69], "Al": [3.02, 3.02, 3.02, 3.1, 3.1, 3.1]}, "guest's Bader charge, e": 1.73, "guest's Bader volume, Å³": 14.9, "guest's moment, μB": 0.0, "relaxation volume, Å³": 4.1, "atoms around the guest (x y z from it, Å)": "Au -1.52 1.52 -1.53; Au -1.46 -1.60 1.60; Au 1.60 1.46 1.60; Au 1.60 -1.60 -1.46; Al 0.08 3.02 0.07; Al -3.02 -0.08 0.07; Al 0.08 -0.08 -3.02; Al 0.09 -0.09 3.10; Al 0.09 -3.10 0.09; Al 3.10 -0.09 0.09"}, "the highest saddle, in r²SCAN": {"on a hop in which": "an atom of Al moves 3.17 Å", "that atom's nearest atoms' distances, Å": {"Au": [2.51, 2.52, 2.79], "Al": [2.75, 2.78, 2.95, 2.98], "Hf": [3.01]}, "guest's nearest atoms' distances, Å": {"Al": [2.78, 2.83, 2.87, 2.93, 2.99, 3.01], "Au": [2.79, 2.86, 2.95, 3.05, 3.12, 3.31]}, "guest's Bader charge, e": 1.56, "guest's Bader volume, Å³": 15.1, "guest's moment, μB": 0.0, "relaxation volume, Å³": 3.0, "atoms around the guest (x y z from it, Å)": "Al -1.33 1.69 1.77; Au -2.78 0.15 0.23; Al 1.92 -1.52 -1.43; Au 0.37 0.08 -2.83; Al 1.87 1.67 -1.40; Al 1.85 -1.48 1.73; Au 0.39 -2.92 0.15; Al 1.88 1.60 1.69; Al -2.01 -2.23 -0.07; Au 0.30 3.03 0.18; Au 0.29 0.09 3.10; Au 3.30 0.07 0.15"}, "path": {"about": "Energies here are r²SCAN's with the quicker settings, over form A, which is the lowest with the final ones. These hops can be repeated without end, and each round advances the guest by 3.01 Å along [0 0 1] on average.", "forms": {"A": {"energy, eV": 0.0, "form": "The guest is on a site of Al, 0.15 Å from its centre. Empty site: Al (5.1 Å from the guest)."}, "B": {"energy, eV": 0.1, "form": "The guest is on a site of Al, 0.24 Å from its centre. Empty site: Al (2.8 Å from the guest)."}, "C": {"energy, eV": 0.15, "form": "The guest lies off the sites, 2.22 Å from the nearest. Empty sites: Al (2.2 Å from the guest), Al (2.2 Å from the guest)."}, "D": {"energy, eV": 0.24, "form": "The guest lies off the sites, 2.5 Å from the nearest. Empty sites: Al (2.5 Å from the guest), Al (2.5 Å from the guest)."}}, "hops": [{"from": "B", "to": "C", "in which": "the guest moves 2.07 Å", "top, eV": 0.9}, {"from": "C", "to": "D", "in which": "an atom of Al moves 3.17 Å", "top, eV": 1.1}, {"from": "D", "to": "C", "in which": "an atom of Al moves 3.17 Å", "top, eV": 1.1}, {"from": "C", "to": "B", "in which": "the guest moves 2.07 Å", "top, eV": 0.9}]}, "run_times": ["r²SCAN relaxation of the perfect supercell, in our DFT code (96 atoms): 43 s on 16 vCPUs (AMD EPYC).", "r²SCAN single points at the full cutoff, on the fine mesh with a search for lower electronic states, and on the coarse mesh, in our DFT code, 8 runs (95 to 96 atoms): 25 to 35 s each on one H100.", "single points in PBEsol, RPBE, optB86b-vdW, in our DFT code, 4 runs (95 to 96 atoms): 10 to 23 s each on one H100.", "relaxations of a reference crystal or molecule in each functional, in our DFT code, 8 runs (1 to 3 atoms): 5 to 24 s each on 8 vCPUs (AMD EPYC, Intel Xeon).", "a search for forms and paths with the learned potential PET-MAD-S 1.6, which only proposes structures (95 atoms): 615 s on 8 vCPUs (Intel Xeon).", "a stretch of the search for the lowest path, which is many r²SCAN relaxations and elastic bands, in our DFT code (95 atoms): 128 s on one H100.", "a search for single sites' forms with the learned potential PET-MAD-S 1.6, which only proposes structures, 2 runs (95 to 96 atoms): 69 to 202 s each on 4 vCPUs (AMD EPYC, Intel Xeon).", "r²SCAN relaxations of one site, in our DFT code, 2 runs (95 to 96 atoms): 49 to 123 s each on 8 vCPUs (AMD EPYC, AMD EPYC 9755)."]}